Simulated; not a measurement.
{"film": "amorphous In₂O₃", "defect": "an added O₂ molecule", "series": "O₂ molecules in amorphous In₂O₃, from site to site", "method": "Plane-wave PAW DFT in our DFT code, at the one k-point (¼, ¼, ¼) and at the film's own fixed lattice. r²SCAN found the structures, with the middle of a smooth cutoff at 330 eV in the searches and then at 540 eV. HSE06, DD-PBE0 and HISS are single points at those structures, at 510 eV. DD-PBE0 has 1/ε∞ = 0.243 of exact exchange, by the film's calculated ε∞, and HISS is a double range-separated hybrid. An even number of electrons was relaxed without spin, and then tested for a lower magnetic state in r²SCAN, but not in the hybrids. \"HSE06, relaxed\" is no single point, but has each structure converged again in HSE06. At each charge DFT relaxed starting structures about the site. Where a first round of those gave a form of the wanted sort, with an even number of electrons, a learned potential proposed more. The lowest form of that sort was taken, which needn't be the lowest in the cell. Where hops were searched, it then settled, step by step, into any lower minimum that it reaches with its charge kept, either over less than 0.2 eV or, if that minimum is no hop away, by a way no higher than its lowest hop. The film wasn't annealed about it. The two added O stay bonded: as a molecule at 0, a superoxide at −1 and a peroxide at −2. Unlike other even forms, the molecule was relaxed with spin, as a triplet, and has to keep at least 1.4 of its spin of 2 on its own atoms. Two separate added O may lie lower, and so may the charge −4, as two oxide ions. The first starts lay within about 3.5 Å of the chosen O, and were followed wherever they relaxed to. No dispersion correction was added, which would lower a molecule's energy in the film. Its turning and rattling are treated as harmonic vibrations, which is crude in a wide void. A formation energy has the Fermi level at the same method's conduction edge, counts O from ½O₂ at rest, and has Kumagai and Oba's correction for a charge's images. A level (q/q′) is the Fermi level at which those charges' lowest forms tie. Unless they say otherwise, levels are counted from the same method's conduction edge in the perfect cell, with its atoms at rest, so a positive one is in the band. The valence edge is that cell's highest filled level, and a level under it means that the holes would rather be in the band. Two charges' forms may lie at different places, and what is calculated from both then includes the energy of that move. The edges are from a 2×2×2 mesh through Γ. Electrons that spread over more than a quarter of the atoms are the band's, and give no value. Atoms' charges and spins, lengths and harmonic wavenumbers are r²SCAN's, the last with all but the defect's own atoms held. A free energy adds the ideal gases, those atoms' modes and an O₂'s spin states, less the chosen O's three modes for each O of the film that those atoms include or replace, and no other change in the film's vibrations or edges. To see whether the glass itself had relaxed, each of r²SCAN's forms was undone and relaxed, which can miss a gain. A form one hop away wasn't, and may include one. It's the end of a hop that was recorded, and others may end lower. In, Ga and Zn count as bonded to O, F or N within 2.65, 2.35 and 2.5 Å, and to Cl within 0.35 more. Two anions are bonded within 2.1 Å, or 2.3 with Cl. A metal's count of O leaves out an added O₂. Its bond to O is broken or made if it passes that length by 0.15 Å on both sides. Coordinates are in Å from the middle of the defect's anions, or from the O that has most of a lone hole, as are a form's distances to the chosen site and to other forms. The film's change leaves out any atom that is added or taken out, with its bonds.", "film's_making": "The film is modelled by 7 cubic, periodic and stoichiometric cells of 180 atoms, with no surface and no hydrogen of their own. A learned potential cooled each from a melt, at 30 K/ps from 1,900 to 700 K, at no pressure. Most compositions were cooled more slowly, but those like this one then tend to crystallise. 5 more of this film's cells were dropped for beginning to crystallise. r²SCAN relaxed the cells to zero pressure, though a cube keeps a shear stress of about 1 GPa, and aged them: it put a vacancy (neutral, and +2) or a proton at each O, or a hydride beside each metal atom, relaxed, undid that and relaxed again, and kept any form that was over 0.04 eV lower with no O–O or metal–metal bond. A wider search can still find lower ones. A sputtered or ALD film isn't made so, and its structure may differ.", "known_errors": "At 30 sites of ten such defects in three compositions, r²SCAN's search was repeated with up to twice the starts and other random shakes. Of their 55 forms, 51 kept their energy within 0.05 eV. The other four differed by 0.3 to 0.5 eV (20 to 35% of r²SCAN's mean gap), two each way, so a search can miss a lower form. In cells four times as large, relaxed again in r²SCAN at the lower cutoff and with no new search, 55 formation energies moved by 0.13 eV, and 39 levels by 0.12 (root mean squares; both about 9% of that gap). Those of charged added O, of two holes and of two trapped electrons moved by up to 0.5. At the same structures, 16 r²SCAN levels differed in VASP by 0.04 eV, and 47 formation energies by 0.08 (root mean squares; 3 and 6% of that gap). From each method's conduction edge, 27 two-electron levels of added O, and of N, F or Cl in an O's place, lay on average 0.60 eV higher in r²SCAN than in the RPA with G₀W₀'s edge, and 0.42 higher in HSE06 (20 and 14% of G₀W₀'s gap). DD-PBE0's and HISS's differed from the RPA's by 2 and 4% of it (root mean squares).", "lab_check": "No energy or level of this defect in an amorphous film was compared with a measurement, so those and their trends with composition are unchecked. We found no sound measured energy of a peroxide of In, Ga or Zn. In crystals, the enthalpies of making Li₂O₂, SrO₂ and BaO₂ from their metals' oxides and O₂ were compared with measured ones, at 298 K and with r²SCAN's harmonic modes. HSE06's were too high by 0.29 eV for each added O (a root mean square; 49% of their size), which misses our bar of 0.2 eV, DD-PBE0's by 49%, HISS's by 41% and r²SCAN's by 27%. HSE06's changes between metals were off by 17% of the measured changes, within our bar of 50%. HSE06's gap of amorphous InGaZnO₄ is 21% under measured ones, and DD-PBE0's and HISS's are 8 to 9% over.", "cell": {"atoms": "In72 O108", "side_Å": 13.44, "film's_density_g/cm³": 6.77}, "site": "cell 4, site 80, an O that was chosen beside its cell's widest void", "cell's_gap_eV": {"r²SCAN": 0.99, "HSE06": 1.93, "DD-PBE0": 2.55, "HISS": 2.83, "HSE06, relaxed": 2.04}, "calculated_static_permittivity_in_the_correction": 15.9, "charges": [{"charge": "0", "starting_structures": "28, of which 3 shared their charge with a band, or had another spin on the molecule", "it_is": "a triplet O₂ molecule", "bonds": ["O–O at 1.216 Å"], "its_anions": [{"atom": "O", "its_metals_(and_how_many_O_each_has)": "In at 2.50 Å (4 O)", "Bader_charge_e": -0.14, "spin": 0.8}, {"atom": "O", "its_metals_(and_how_many_O_each_has)": "none", "Bader_charge_e": -0.02, "spin": 0.96}], "from_the_chosen_site_Å": 2.4, "film's_change": {"furthest_move": "O by 1.33 Å", "move_over_0.5_Å": "4 O and 1 In", "bonds_broken": "3 In–O", "bonds_made": "3 In–O"}, "its_own_atoms'_wavenumbers_cm⁻¹": [1477, 249, 223, 204, 174, 82], "formation_energy_eV": {"r²SCAN": 1.16, "HSE06": 1.33, "DD-PBE0": 1.33, "HISS": 0.9, "HSE06, relaxed": 1.3}, "to_add_for_a_free_energy_eV": {"against": "0.2 bar of O₂", "100 °C": 0.65}}, {"charge": "−1", "starting_structures": "14", "it_is": "a superoxide ion", "bonds": ["O–O at 1.332 Å"], "its_anions": [{"atom": "O", "its_metals_(and_how_many_O_each_has)": "In at 2.18 Å (4 O), In at 2.30 Å (5 O)", "Bader_charge_e": -0.49, "spin": 0.34}, {"atom": "O", "its_metals_(and_how_many_O_each_has)": "In at 2.58 Å (4 O), In at 2.62 Å (6 O)", "Bader_charge_e": -0.35, "spin": 0.52}], "from_the_chosen_site_Å": 1.77, "film's_change": {"furthest_move": "O by 1.79 Å", "move_over_0.5_Å": "4 O and 2 In", "bonds_broken": "8 In–O", "bonds_made": "6 In–O"}, "its_own_atoms'_wavenumbers_cm⁻¹": [1113, 490, 276, 226, 175, 151], "highest_filled_Kohn–Sham_level,_where_it's_over_the_valence_edge_and_lies_at_the_defect,_from_the_conduction_edge_eV": {"r²SCAN": -0.79}, "formation_energy_eV": {"r²SCAN": 0.12, "HSE06": 0.26, "DD-PBE0": -0.02, "HISS": -0.56, "HSE06, relaxed": 0.21}, "of_which_the_images'_correction_in_r²SCAN_eV": 0.1, "to_add_for_a_free_energy_eV": {"against": "0.2 bar of O₂"}}, {"charge": "−2", "starting_structures": "49", "it_is": "a peroxide ion", "bonds": ["O–O at 1.470 Å"], "its_anions": [{"atom": "O", "its_metals_(and_how_many_O_each_has)": "In at 2.11 Å (4 O), In at 2.19 Å (5 O)", "Bader_charge_e": -0.72}, {"atom": "O", "its_metals_(and_how_many_O_each_has)": "In at 2.26 Å (4 O), In at 2.26 Å (6 O)", "Bader_charge_e": -0.69}], "from_the_chosen_site_Å": 1.81, "film's_change": {"furthest_move": "O by 1.81 Å", "move_over_0.5_Å": "5 O and 2 In", "bonds_broken": "8 In–O", "bonds_made": "6 In–O"}, "atoms_within_3.5_Å_xyz": "O -0.50 -0.46 0.28; O 0.50 0.46 -0.28; In -2.05 0.59 1.23; In 0.00 -2.47 -0.43; In 2.55 0.09 0.58; In 0.75 0.48 -2.52; O -0.33 -1.42 -2.33; O 1.97 -1.90 0.24; O -1.81 2.40 0.25; O 1.72 1.35 2.08; O -0.79 1.82 -2.40; O 2.72 0.63 -1.55; In -0.13 3.14 -0.85; O -1.59 -0.40 3.01", "its_own_atoms'_wavenumbers_cm⁻¹": [881, 565, 428, 325, 233, 191], "highest_filled_Kohn–Sham_level,_where_it's_over_the_valence_edge_and_lies_at_the_defect,_from_the_conduction_edge_eV": {"r²SCAN": -0.27, "HSE06": -1.28, "DD-PBE0": -1.91, "HISS": -2.27, "HSE06, relaxed": -1.27}, "formation_energy_eV": {"r²SCAN": 0.13, "HSE06": 0.12, "DD-PBE0": -0.44, "HISS": -1.18, "HSE06, relaxed": 0.03}, "of_which_the_images'_correction_in_r²SCAN_eV": 0.38, "to_add_for_a_free_energy_eV": {"against": "0.2 bar of O₂"}}], "between_the_charges'_forms_in_r²SCAN_Å": {"0 and −1": 1.8, "0 and −2": 1.6, "−1 and −2": 0.2}, "levels_from_the_conduction_edge_eV": {"(0/−2)": {"r²SCAN": -0.52, "HSE06": -0.6, "DD-PBE0": -0.88, "HISS": -1.04, "HSE06, relaxed": -0.63}, "(0/−1)": {"r²SCAN": -1.05, "HSE06": -1.06, "DD-PBE0": -1.35, "HISS": -1.46, "HSE06, relaxed": -1.08}, "(−1/−2)": {"r²SCAN": 0.01, "HSE06": -0.15, "DD-PBE0": -0.42, "HISS": -0.62, "HSE06, relaxed": -0.18}}, "correlation_energy_U,_the_second_electron's_level_less_the_first's_eV": {"r²SCAN": 1.06, "HSE06": 0.92, "DD-PBE0": 0.93, "HISS": 0.84, "HSE06, relaxed": 0.9}, "stablest_of_these_charges_at_the_conduction_edge,_before_any_hop": {"r²SCAN": "−1", "HSE06": "−2", "DD-PBE0": "−2", "HISS": "−2", "HSE06, relaxed": "−2"}, "those_methods_agree_on_it": false, "notes": ["At charge −2, in r²SCAN, the highest filled level lies over the conduction edge or within 0.3 eV of it, so in a larger cell the band may take its electrons.", "At charge −2, the film doesn't go back once the defect is undone, but in r²SCAN stays 0.21 eV over where it began."], "note_on_the_runs": "A run of rough relaxations has up to four, with the time of all and the steps of the longest.", "run_times": ["rough r²SCAN relaxations of a search, in our DFT code, 7 runs (182 atoms): 584 to 2,092 s each on 8 vCPUs (AMD EPYC, Intel Xeon).", "rough r²SCAN relaxations of a search, in our DFT code, 35 runs (180 to 182 atoms): 95 to 4,152 s each on 4 vCPUs (AMD EPYC, Intel Xeon).", "relaxations with a learned potential, and not DFT, 2 runs (182 atoms): 10 to 11 s each on one shared H100.", "r²SCAN relaxation and single point, in our DFT code (182 atoms): 2,361 s on 16 vCPUs (Intel Xeon).", "single points in HSE06, DD-PBE0, HISS, with the search for lower states, in our DFT code (182 atoms): 8,094 s on 32 vCPUs (AMD EPYC).", "HSE06 relaxation and single point, in our DFT code (182 atoms): 1,810 s on 32 vCPUs (AMD EPYC).", "r²SCAN force constants by finite differences, in our DFT code, 4 runs (180 to 182 atoms): 293 to 1,403 s each on 8 vCPUs (AMD EPYC, Intel Xeon).", "r²SCAN relaxation and single point, in our DFT code, 3 runs (180 to 182 atoms): 241 to 660 s each on 8 vCPUs (AMD EPYC, Intel Xeon).", "single points in HSE06, DD-PBE0, HISS, with the search for lower states, in our DFT code (182 atoms): 17,597 s on 16 vCPUs (Intel Xeon).", "HSE06 relaxation and single point, in our DFT code (182 atoms): 2,701 s on 16 vCPUs (Intel Xeon).", "single points in HSE06, DD-PBE0, HISS, with the search for lower states, in our DFT code (182 atoms): 40 s on one H100.", "HSE06 relaxation and single point, in our DFT code (182 atoms): 31 s on one H100.", "the molecule O₂ in each method, in our DFT code (2 atoms): 53 s on one H200.", "rough r²SCAN relaxations of a search, in our DFT code (180 atoms): 16 s on one H200.", "r²SCAN relaxation and single point, in our DFT code (180 atoms): 17 s on one H200.", "single points in HSE06, DD-PBE0, HISS, with the search for lower states, in our DFT code (180 atoms): 40 s on one H200.", "HSE06 relaxation and single point, in our DFT code (180 atoms): 30 s on one H200.", "single points in r²SCAN, HSE06, DD-PBE0, HISS, with the search for lower states, in our DFT code (180 atoms): 139 s on one H200.", "single points in HSE06, with the search for lower states, in our DFT code (180 atoms): 42 s on one H200."]}